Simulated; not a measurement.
{"formula": "Ba2AlSn2", "space_group": "Ibam", "property": "Bader charges", "method": {"name": "r²SCAN, with Bader's analysis of the density", "program": "our DFT code", "known_error": "In our tests on over 100 crystals, our DFT code's and VASP's mean charges of an element differed by 0.01 e in the median, and by about 0.3 e at most, in perchlorates, where our DFT code's match a calculation with all the electrons."}, "notes": ["A Bader charge is not an oxidation state: in a salt it's usually smaller, and in an alloy it also counts how the atoms share the space.", "Our own script averages the atoms' charges, and gives any maximum of the density on a bond between two like atoms of a non-metal or metalloid to those atoms.", "Electrons between the atoms, as in an electride, count as an atom's unless the density has a maximum there.", "The values leave out spin–orbit coupling."], "values": {"mean_charges_e": {"Ba": 1.23, "Al": 0.81, "Sn": -1.63}, "mean_basin_volumes_Å3": {"Ba": 32.7, "Al": 15.9, "Sn": 53.1}}, "structure": {"cell": {"a": 7.413, "b": 14.603, "c": 6.922}, "sites": [["Ba", "8j", 0.1981, 0.3609, 0], ["Al", "4a", 0, 0, 0.25], ["Sn", "8j", 0.2038, 0.1083, 0]], "relaxed_in": "r²SCAN", "starting_structure": "a calculated one from the Alexandria database"}, "ground_state": {"method": "r²SCAN", "program": "our DFT code", "energy_above_hull_meV_per_atom": 65, "magnetic_order": "none"}, "run_times": {"this_property": ["Our DFT code, r²SCAN single point with Bader charges (10 atoms, 245 k-points): 33 s on 4 vCPUs (AMD EPYC)."]}}